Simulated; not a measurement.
{"formula": "MgAu6Ga", "space_group": "P4/mmm", "property": "optical response and colour of a metal", "method": {"name": "r²SCAN", "program": "dft", "known_error": "In our tests on 21 metals, its reflectance near 633 nm missed the measured one by 4 percentage points in the median, but by 19 to 28 in copper, TiN and AuAl₂, and in an earlier test by 38 in VN."}, "notes": ["The spectrum is that of independent particles, without local fields or spin–orbit coupling. The free electrons' damping isn't calculated, but taken as 0.1 eV. The transitions between bands are smeared by 0.1 eV, and their lifetimes, which would smooth peaks and dips, are left out.", "A reflectance is a flat surface's at normal incidence, and the colour is that of its mirror reflection in daylight. They and ε are means over polarisations. The film is free-standing and has that mean ε, and the sunlight is AM1.5G. The sphere is far smaller than the wavelength, and a value for a range is a mean over photon energy. The dip is the lowest clear local minimum from 390 to 750 nm, and its place is only rough.", "r²SCAN puts the filled d bands of Au too high, so any transitions from them begin too low, in a true metal by some tenths of an eV.", "The lowest plasmon is taken as the first energy at which ε₁ rises through zero with an ε₂ under 2, or under 5 if that zero is sharp."], "structure": {"cell": {"a": 4.068, "c": 8.341}, "sites": [["Mg", "1a", 0, 0, 0], ["Au", "1c", 0.5, 0.5, 0], ["Au", "1d", 0.5, 0.5, 0.5], ["Au", "4i", 0, 0.5, 0.2486], ["Ga", "1b", 0, 0, 0.5]], "relaxed_in": "r²SCAN", "starting_structure": "a calculated one from the Alexandria database"}, "values": {"unscreened_plasma_energy_of_free_electrons_eV": 7.22, "least_unscreened_plasma_energy_over_polarisations_eV": 7.15, "polarisation_of_plasmon_and_onset": "none, as they are those of the mean ε", "lowest_plasmon_eV": null, "interband_onset_eV": null, "reflectance_percent": {"450 nm": 53, "550 nm": 57, "633 nm": 65, "650 nm": 68}, "permittivity_at_633_nm": {"ε1": -8.9, "ε2": 10}, "dip_in_reflectance": {"wavelength_nm": 460, "reflectance_percent": 53}, "interband_ε2": {"0.5 eV": 106, "0.75 eV": 37, "1 eV": 18, "1.25 eV": 9.9, "1.5 eV": 7.4, "2 eV": 9.6, "3 eV": 10, "5 eV": 5.3}, "plasmonic_quality_−ε1/ε2_at_633_nm": 0.88, "colour_CIELAB": {"L*": 81, "a*": 4, "b*": 5, "C*": 6}, "sunlight_absorbed_by_an_opaque_piece_percent": 25, "daylight_through_a_10_nm_film_percent": 36, "width_of_hyperbolic_range_eV": 0.0, "absorption_of_a_small_sphere_in_water_um2_per_um3": {"400 to 700 nm": 23, "700 to 1350 nm": 2.7}, "mean_interband_ε2_from_800_to_2500_nm": 28}, "ground_state": {"method": "r²SCAN", "program": "dft", "energy_above_hull_meV_per_atom": 64, "magnetic_order": "none"}, "notes_on_the_results": {"notes": ["The free electrons' plasma energy is 7.22 eV (7.3 across c and 7.2 along c). The mean ε₁ first rises through zero at 9.05 eV, but with an ε₂ of 2.6 that is too damped to count as a plasmon. With such a loss a zero counts only if its width is under a fifth of its energy, and this one's width is 6.87 eV. The mean ε has no plasmon up to 23 eV.", "Up to 8 eV, the mean ε₂ of the transitions between bands has a local peak of 12 at 2.8 eV. It is already over 1 at 0.3 eV, the lowest energy that is looked at, so no onset is given.", "At 633 nm, depending on the polarisation, it reflects 64% across c and 69% along c, a contrast of 5 points.", "The absorption of a small sphere of it in water has no strong, clear peak between 0.5 and 5 eV, but rises to 86 μm² per μm³ by 5 eV. The sphere's plasmon needs ε₁ near −3.5 and a small ε₂."]}, "run_times": {"this_property": ["r²SCAN single point with independent-particle optics (8 atoms, 432 k-points, 113 bands, k·p interpolation between the k-points): 68 s on 4 vCPUs (AMD EPYC)."]}}